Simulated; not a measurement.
{"formula": "Ba5Ga2Sn5", "space_group": "C2/m", "property": "band gap", "method": {"name": "HSE06, without phonons or spin–orbit coupling", "program": "dft", "known_error": "In our tests HSE06 closed several narrow gaps, of up to 0.3 eV, and an optical one of 0.75 eV. A zero can also be false where the real crystal has a lower symmetry."}, "structure": {"cell": {"a": 18.223, "b": 4.394, "c": 13.203, "beta": 124.64}, "sites": [["Ba", "2a", 0, 0, 0], ["Ba", "4i", 0.3109, 0, 0.4129], ["Ba", "4i", 0.3836, 0, 0.1941], ["Ga", "4i", 0.3792, 0, 0.7437], ["Sn", "2c", 0, 0, 0.5], ["Sn", "4i", 0.0766, 0, 0.3251], ["Sn", "4i", 0.3056, 0, 0.8703]], "relaxed_in": "r²SCAN", "starting_structure": "a calculated one from the Alexandria database"}, "values": {"band_gap_eV": 0.0, "band_gap_with_spin_orbit_eV": null}, "ground_state": {"method": "r²SCAN", "program": "dft", "energy_above_hull_meV_per_atom": 97, "band_gap_eV": 0.0, "band_gap_with_spin_orbit_eV": 0.0, "magnetic_order": "none"}, "notes_on_the_results": {"notes": ["HSE06 with spin–orbit coupling wasn't run, since so plain a metal would have no gap with it either."]}, "run_times": {"this_property": ["HSE06 single point with band energies (12 atoms, 48 k-points, bands at 8 k-points): 31 s on 32 vCPUs (Intel Xeon)."]}}